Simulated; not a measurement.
{"formula": "Sc2Pd2Ga3Al", "space_group": "Cm", "property": "Bader charges", "method": {"name": "r²SCAN, with Bader's analysis of the density", "program": "our DFT code", "known_error": "In our tests on over 100 crystals, our DFT code's and VASP's mean charges of an element differed by 0.01 e in the median, and by about 0.3 e at most, in perchlorates, where our DFT code's match a calculation with all the electrons."}, "notes": ["Sites are numbered by element in the order of the structure's list, and are given only where an element's atoms differ by 0.05 e or more.", "A Bader charge is not an oxidation state: in a salt it's usually smaller, and in an alloy it also counts how the atoms share the space.", "Our own script averages the atoms' charges, and gives any maximum of the density on a bond between two like atoms of a non-metal or metalloid to those atoms.", "Electrons between the atoms, as in an electride, count as an atom's unless the density has a maximum there."], "structure": {"cell": {"a": 9.777, "b": 4.234, "c": 6.521, "beta": 90.33}, "sites": [["Sc", "2a", 0, 0, 0], ["Sc", "2a", 0.1626, 0, 0.5065], ["Pd", "2a", 0.2834, 0, 0.0002], ["Pd", "2a", 0.8762, 0, 0.5025], ["Ga", "2a", 0.453, 0, 0.7003], ["Ga", "2a", 0.4534, 0, 0.2993], ["Ga", "2a", 0.7085, 0, 0.7992], ["Al", "2a", 0.7165, 0, 0.1985]], "relaxed_in": "r²SCAN", "starting_structure": "a calculated one from the Open Quantum Materials Database"}, "values": {"mean_charges_e": {"Sc": 1.57, "Pd": -1.72, "Ga": -0.32, "Al": 1.26}, "charges_of_unlike_sites_e": {"Pd1": -1.85, "Pd2": -1.59, "Ga1": -0.19, "Ga2": -0.46, "Ga3": -0.33}, "mean_basin_volumes_Å3": {"Sc": 11.7, "Pd": 23.5, "Ga": 18.0, "Al": 10.5}}, "ground_state": {"method": "r²SCAN", "program": "our DFT code", "energy_above_hull_meV_per_atom": 44, "magnetic_order": "none"}, "run_times": {"this_property": ["Our DFT code, r²SCAN single point with Bader charges (8 atoms, 648 k-points): 24 s on 16 vCPUs (AMD EPYC)."]}}